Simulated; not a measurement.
{"formula": "MgHgSe2", "space_group": "Pmn2_1", "property": "spontaneous polarisation and its reversal", "method": {"name": "r²SCAN+rVV10, with a search for a non-polar structure from which the Berry phase could be followed, at 0 K", "program": "The DFT code, with our own scripts for that search", "known_error": "In our tests on eight crystals a second program repeated the reference's energy within about 4 meV per atom, but those references all had sound paths to their crystals, and lay less than 200 meV per atom above them."}, "notes": ["The reference was relaxed with its symmetry held, and is given with its own axes, origin and order of sites.", "Of three far references that were found, DFT was given only the two that a learned potential, PET-OMat, chose after relaxing each itself. No value here is the potential's.", "References were sought only in the crystal's primitive cell. An antipolar order that needs a larger cell wasn't tried, and could lie far lower, even below the crystal.", "The values leave out spin–orbit coupling.", "The remaining notes are on the crystal's structure and ground state.", "Without spin–orbit coupling, a narrow gap in r²SCAN+rVV10 of a compound of Sb, Te, Hg or Tl can be too wide as well as too narrow."], "caution": "Some of these results are doubtful; see the notes after them.", "structure": {"cell": {"a": 4.292, "b": 7.333, "c": 6.979}, "sites": [["Mg", "2a", 0, 0.0803, 0], ["Hg", "2a", 0, 0.4085, 0.4966], ["Se", "2a", 0, 0.0663, 0.3677], ["Se", "2a", 0, 0.4105, 0.8789]], "relaxed_in": "r²SCAN+rVV10", "starting_structure": "a calculated one from the Alexandria database"}, "values": {"spontaneous_polarisation_μC_per_cm2": null, "switching_barrier_upper_bound_meV_per_atom": null, "polar_well_depth_upper_bound_meV_per_atom": null, "ideal_switching_field_upper_bound_MV_per_cm": null, "reference_energy_above_the_crystal_meV_per_atom": 96.7, "reference_structure": {"space_group": "Pmmn", "origin_choice": 2, "cell": {"a": 4.589, "b": 5.916, "c": 7.734}, "sites": [["Mg", "2a", 0.25, 0.25, 0.0797], ["Hg", "2b", 0.25, 0.75, 0.4132], ["Se", "2a", 0.25, 0.25, 0.4131], ["Se", "2b", 0.25, 0.75, 0.0677]]}}, "ground_state": {"method": "r²SCAN+rVV10", "program": "dft", "energy_above_hull_meV_per_atom": 35, "magnetic_order": "none"}, "notes_on_the_results": {"notes": ["No polarisation or barrier is given. The reference is a non-polar structure halfway to the reversed crystal, but it has no gap, or one under 0.15 eV, in r²SCAN+rVV10 (whose gaps are usually too narrow). Each atom is taken straight to a nearby place of its kind in the reversed copy, so routes on which a group turns far, and most on which layers slide, aren't tried.", "With no path to it, a reference this high says little of how firmly the crystal is polar, and no depth is given for the polar well.", "The search went on to far references, which take a large shear, or a shift of over 1.2 Å for some atom or 0.56 Å as a root mean square. Their paths' values are printed only for comparison, since a real crystal may well not switch by so long a route.", "A far one, in space group Pnnm, lies 19.8 meV per atom above the crystal. Its unrelaxed path's barrier is 187 meV per atom, and it carries 51.3 μC/cm².", "A far one, in space group P4/mmm, lies 63.0 meV per atom above the crystal. It gives no polarisation, since it has no gap, or one under 0.15 eV, in r²SCAN+rVV10 (whose gaps are usually too narrow)."]}, "run_times": {"this_property": ["r²SCAN+rVV10 relaxation, 6 runs (8 atoms): from 11 s (90 k-points, 10 steps) to 18 s (90 k-points, 12 steps) on 16 vCPUs (AMD EPYC), summing to 91 s.", "r²SCAN+rVV10 relaxation (8 atoms, 90 k-points, 2 steps): 11 s on 4 vCPUs (Intel Xeon).", "r²SCAN+rVV10 single point (8 atoms, 450 k-points): 10 s on 16 vCPUs (AMD EPYC).", "r²SCAN+rVV10 single point (8 atoms, 224 k-points): 16 s on 4 vCPUs (Intel Xeon).", "The learned potential PET-OMat, screening of polarisation-switching paths (8 atoms, 3 paths): 18 s on 4 vCPUs (AMD EPYC).", "r²SCAN+rVV10 single point with band energies, 3 runs (8 atoms, 54 k-points): from 11 s (bands at 7 k-points) to 22 s (bands at 88 k-points) on 4 vCPUs, summing to 45 s.", "r²SCAN+rVV10 single point with Berry-phase polarisation, 10 runs (8 atoms, 270 k-points): 21 to 27 s each on 4 vCPUs, summing to 4.2 min.", "Together these used 50 vCPU-minutes."]}}